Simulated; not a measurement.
{"formula": "Ba6PdAgAu2", "space_group": "R3", "property": "plasma frequency and Fermi velocity", "method": {"name": "r²SCAN", "program": "The DFT code and BoltzTraP2 26.3.1", "known_error": "In our tests on 28 metals, its plasma frequencies missed the measured ones by 13% in the median and were mostly too high, most of all in the magnets Fe and FeSn, at 1.7 and 2.6 times the measured."}, "notes": ["BoltzTraP2 interpolated the bands from 1948 irreducible k-points. The sums over the Fermi surface are at 300 K, without spin–orbit coupling. The plasma frequency is Drude's, unscreened. All electrons are taken to have one mean free path λ, which isn't calculated. Correlations that make electrons heavier are left out."], "values": {"plasma_frequency_eV": 1.8, "rms_fermi_velocity_1e5_m_per_s": 2.86, "resistivity_times_mean_free_path_1e-16_ohm_m2": 46.7, "lowest_plasma_frequency_eV": 1.65, "highest_plasma_frequency_eV": 2.08, "resistivity_times_mean_free_path_along_best_axis_1e-16_ohm_m2": 39.0, "resistivity_times_mean_free_path_along_worst_axis_1e-16_ohm_m2": 51.9}, "structure": {"cell": {"a": 8.14, "c": 22.916}, "sites": [["Ba", "9b", 0.0038, 0.3287, 0], ["Ba", "9b", 0.0061, 0.6892, 0.8383], ["Pd", "3a", 0, 0, 0.9224], ["Ag", "3a", 0, 0, 0.4222], ["Au", "3a", 0, 0, 0.2516], ["Au", "3a", 0, 0, 0.7463]], "relaxed_in": "r²SCAN", "starting_structure": "a calculated one from the Alexandria database"}, "ground_state": {"method": "r²SCAN", "program": "dft", "energy_above_hull_meV_per_atom": 35, "magnetic_order": "none"}, "notes_on_the_results": {"notes": ["The plasma frequency is 1.65 eV in the ab plane and 2.08 along c, with a root mean square of 1.80. On their own k-mesh, these sums have 0.67 states per eV and atom at the Fermi level.", "The resistivity times λ is 51.9 × 10⁻¹⁶ Ω m² in the ab plane and 39.0 along c, with a harmonic mean of 46.7."]}, "run_times": {"this_property": ["r²SCAN single point with band energies, 10 runs (10 atoms, 100 k-points): from 14 s (bands at 36 k-points) to 1.8 min (bands at 974 k-points) on 16 vCPUs (AMD EPYC), summing to 9.6 min.", "BoltzTraP2, band interpolation and Boltzmann transport, 5 runs (10 atoms, 6 bands): from 3 s (36 irreducible k-points) to 17 s (1,948 irreducible k-points) on 4 vCPUs (AMD EPYC), summing to 29 s.", "Together these used 2.6 vCPU-hours."]}}